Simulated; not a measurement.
{"formula": "Pd2AgAu5", "space_group": "Pbam", "property": "Bader charges", "method": {"name": "r²SCAN, with Bader's analysis of the density", "program": "our DFT code", "known_error": "In our tests on over 100 crystals, our DFT code's and VASP's mean charges of an element differed by 0.01 e in the median, and by about 0.3 e at most, in perchlorates, where our DFT code's match a calculation with all the electrons."}, "notes": ["A Bader charge is not an oxidation state: in a salt it's usually smaller, and in an alloy it also counts how the atoms share the space.", "Our own script averages the atoms' charges, and gives any maximum of the density on a bond between two like atoms of a non-metal or metalloid to those atoms.", "Electrons between the atoms, as in an electride, count as an atom's unless the density has a maximum there.", "The values leave out spin–orbit coupling."], "structure": {"cell": {"a": 5.752, "b": 11.528, "c": 4.05}, "sites": [["Pd", "4g", 0.2489, 0.3748, 0], ["Ag", "2b", 0, 0, 0.5], ["Au", "2d", 0, 0.5, 0.5], ["Au", "4g", 0.2498, 0.1243, 0], ["Au", "4h", -0.0003, 0.751, 0.5]], "relaxed_in": "r²SCAN", "starting_structure": "a calculated one from the Alexandria database"}, "values": {"mean_charges_e": {"Pd": 0.04, "Ag": 0.27, "Au": -0.07}, "mean_basin_volumes_Å3": {"Pd": 15.6, "Ag": 15.0, "Au": 17.6}}, "ground_state": {"method": "r²SCAN", "program": "our DFT code", "energy_above_hull_meV_per_atom": 3, "magnetic_order": "none"}, "run_times": {"this_property": ["Our DFT code, r²SCAN single point with Bader charges (16 atoms, 324 k-points): 23 s on 16 vCPUs (AMD EPYC)."]}}